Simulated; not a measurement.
{"formula": "Li2Mn2(SO4)3", "space_group": "C2/c", "property": "Bader charges", "method": {"name": "r²SCAN+U (U = 1.7 eV on Mn), with Bader's analysis of the density", "program": "our DFT code", "known_error": "In our tests on over 100 crystals, our DFT code's and VASP's mean charges of an element differed by 0.01 e in the median, and by about 0.3 e at most, in perchlorates, where our DFT code's match a calculation with all the electrons."}, "notes": ["A Bader charge is not an oxidation state: in a salt it's usually smaller, and in an alloy it also counts how the atoms share the space.", "Our own script averages the atoms' charges, and gives any maximum of the density on a bond between two like atoms of a non-metal or metalloid to those atoms.", "The remaining notes are on the crystal's structure and ground state.", "In our tests on oxides of divalent Mn or Ni, the gap in r²SCAN with a U was mostly too narrow, by up to 1.8 eV.", "r²SCAN+U can choose the wrong magnetic order, or give one to a crystal that really has none."], "caution": "The crystal's structure or ground state is in some doubt; see the notes after the results.", "values": {"mean_charges_e": {"Li": 0.92, "Mn": 1.65, "S": 4.11, "O": -1.46}, "mean_basin_volumes_Å3": {"Li": 3.4, "Mn": 10.2, "S": 3.5, "O": 15.8}}, "structure": {"cell": {"a": 13.268, "b": 8.803, "c": 8.8, "beta": 116.5}, "sites": [["Li", "8f", 0.2262, 0.1028, 0.0473], ["Mn", "8f", 0.1176, 0.2512, 0.5143], ["S", "4e", 0, 0.9352, 0.25], ["S", "8f", 0.1495, 0.3964, 0.1815], ["O", "8f", 0.0285, 0.3789, 0.1192], ["O", "8f", 0.0607, 0.1599, 0.6819], ["O", "8f", 0.0849, 0.0313, 0.387], ["O", "8f", 0.1832, 0.4415, 0.6964], ["O", "8f", 0.1901, 0.3158, 0.0732], ["O", "8f", 0.2066, 0.3349, 0.3603]], "relaxed_in": "r²SCAN+U (U = 1.7 eV on Mn)", "starting_structure": "a calculated one from the Materials Project"}, "ground_state": {"method": "r²SCAN+U", "program": "our DFT code", "energy_above_hull_meV_per_atom": 13, "magnetic_order": "antiferromagnetic"}, "notes_on_the_results": {"notes": ["The remaining notes are on the crystal's structure and ground state.", "In rougher runs, whose k-points may differ, another magnetic order lies only 1.3 meV per Mn above the one that is given, and has a gap in r²SCAN+U that is about 0.4 eV narrower."]}, "run_times": {"this_property": ["Our DFT code, r²SCAN+U single point with Bader charges (38 atoms, 96 k-points, spin-polarised): 2.0 min on 16 vCPUs (Intel Xeon)."]}}